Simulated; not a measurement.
{"formula": "Fe3Ni3Pd2", "space_group": "Pmmm", "property": "relaxed structure and formation energy", "method": {"name": "r²SCAN", "program": "dft", "known_error": "On magnetic metals in our tests, it missed measured formation enthalpies by 0.08 eV per atom and volumes by 2% on average. Its competing phases and elements may have used any of our builds. Put on one zero, their energies agreed within 0.13 meV per atom in nine of ten, but about one magnetic run in fifty ended in another state."}, "notes": ["A learned potential took the relaxation's first steps, and DFT finished it. No distortion of lower symmetry was looked for, except any that an order of spins or orbitals brings, so the crystal may be unstable against one.", "The hull is built from a list of measured and predicted phases of these elements, in the same method. Most of those were relaxed by a learned potential and then loosely by DFT, which in a few left the potential's cell as it was.", "In our tests the cohesive energies of 22 transition metals missed by 0.4 eV per atom on average, and a compound carries its elements' errors in proportion.", "The states at the Fermi level are averaged over about 0.1 eV.", "A label such as Fe1 counts that element's sites, in the structure's order.", "The formation energy is relative to ferromagnetic bcc Fe, ferromagnetic fcc Ni and fcc Pd (ferromagnetic in r²SCAN, unlike the real metal; the moments lower that metal by about 10 meV per Pd atom).", "Our list of phases has no other structure of this formula, so none was compared.", "r²SCAN puts the magnetic metals Cr, Fe and Co too low in energy beside many of their compounds, so one that has been made can seem unstable, most of all where that element is among its competing phases. In our tests, the formation energies of CoSb, Co₂P, Zr₂Co, HfCo₂, FeGe, FeSi and Cr₃Si lay about 0.1 to 0.2 eV per atom above measured ones, but those of Pt's alloys with Cr or Fe (CrPt₃, FePt, FePt₃ and Fe₃Pt) lay about as far below.", "r²SCAN can give a metal moments that are too large, or that the real one lacks, and can choose the wrong order."], "values": {"formation_energy_eV_per_atom": -0.093, "energy_above_hull_meV_per_atom": 39, "cohesive_energy_eV_per_atom": 4.61, "band_gap_eV": 0.0, "states_at_fermi_level_per_eV_per_atom": 0.55, "unenhanced_sommerfeld_coefficient_mJ_per_K2_per_mol_of_atoms": 1.29, "density_g_per_cm3": 9.39, "volume_Å3_per_atom": 12.3, "magnetic_order": "ferromagnetic", "kind_of_order_is_decided_in_this_method": true, "net_moment_μB_per_formula_unit": 12.26, "dimensions_of_bonding": 3, "is_polar": false, "nearest_neighbours_Å": {"Fe–Ni": 2.56, "Ni–Pd": 2.57}, "neighbours": {"Fe1": "4 Ni at 2.60 Å, 4 Fe at 2.60 Å and 4 Pd at 2.61 Å [cuboctahedron]", "Fe2": "6 Ni (2 at 2.56, 2 at 2.58 and 2 at 2.61 Å), 4 Pd at 2.60 Å and 2 Fe at 2.60 Å [cuboctahedron]", "Ni1": "4 Fe at 2.56 Å, 4 Pd at 2.58 Å and 4 Ni at 2.60 Å [cuboctahedron]", "Ni2": "8 Fe (4 at 2.60 and 4 at 2.61 Å) and 4 Pd at 2.60 Å [cuboctahedron]", "Ni3": "4 Pd at 2.57 Å, 4 Fe at 2.58 Å and 4 Ni at 2.60 Å [cuboctahedron]", "Pd": "6 Ni (2 at 2.57, 2 at 2.58 and 2 at 2.60 Å) and 6 Fe (4 at 2.60 and 2 at 2.61 Å) [cuboctahedron]"}, "shortest_distances_of_other_pairs_Å": {"Pd–Pd": 3.6}, "lowest_mixture_of_other_formulas": [{"formula": "FeNi", "space_group": "P4/mmm", "share_of_atoms": 0.375, "formation_energy_eV_per_atom": -0.105, "structure_is_from": "the Materials Project"}, {"formula": "FePd2", "space_group": "I4/mmm", "share_of_atoms": 0.375, "formation_energy_eV_per_atom": -0.161, "structure_is_from": "Alexandria"}, {"formula": "FeNi3", "space_group": "Pm-3m", "share_of_atoms": 0.25, "formation_energy_eV_per_atom": -0.13, "structure_is_from": "the Materials Project"}], "energy_above_that_mixture_meV_per_atom": 39}, "structure": {"cell": {"a": 3.654, "b": 3.69, "c": 7.3}, "sites": [["Fe", "1a", 0, 0, 0], ["Fe", "2s", 0.5, 0, 0.2539], ["Ni", "1c", 0, 0, 0.5], ["Ni", "1f", 0.5, 0.5, 0], ["Ni", "1h", 0.5, 0.5, 0.5], ["Pd", "2r", 0, 0.5, 0.2533]], "relaxed_in": "r²SCAN", "before_relaxation": {"source": "a calculated one from the Alexandria database", "space_group": "Pmmm", "cell": {"a": 3.685, "b": 3.714, "c": 7.343}, "sites": [["Fe", "1a", 0, 0, 0], ["Fe", "2s", 0.5, 0, 0.2518], ["Ni", "1c", 0, 0, 0.5], ["Ni", "1f", 0.5, 0.5, 0], ["Ni", "1h", 0.5, 0.5, 0.5], ["Pd", "2r", 0, 0.5, 0.2522]]}}, "run_times": {"relaxation_and_ground_state": ["The learned potential PET-OMat, first guess at the structure, which DFT may not use (8 atoms): 9 s on 4 vCPUs (AMD EPYC).", "r²SCAN single point, 8 runs (8 atoms): from 12 s (100 k-points, spin-polarised) to 29 s (448 k-points, spin-polarised, light settings) on 4 vCPUs (AMD EPYC), summing to 3.1 min.", "r²SCAN single point, 17 runs (spin-polarised): from 13 s (16 atoms, 224 k-points, light settings) to 27 s (16 atoms, 504 k-points) on 16 vCPUs (AMD EPYC), summing to 5.1 min.", "r²SCAN relaxation, 3 runs (spin-polarised): from 15 s (8 atoms, 392 k-points, 6 steps) to 62 s (16 atoms, 504 k-points, 5 steps) on 16 vCPUs (AMD EPYC), summing to 1.9 min.", "r²SCAN single point with band energies (8 atoms, 900 k-points, bands at 373 k-points, spin-polarised): 29 s on 16 vCPUs (AMD EPYC).", "Together these used 2.2 vCPU-hours."]}}